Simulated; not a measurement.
{"formula": "BaIrAl3", "space_group": "Imma", "property": "Bader charges", "method": {"name": "r²SCAN, with Bader's analysis of the density", "program": "our DFT code", "known_error": "In our tests on over 100 crystals, our DFT code's and VASP's mean charges of an element differed by 0.01 e in the median, and by about 0.3 e at most, in perchlorates, where our DFT code's match a calculation with all the electrons."}, "notes": ["Sites are numbered by element in the order of the structure's list, and are given only where an element's atoms differ by 0.05 e or more.", "A Bader charge is not an oxidation state: in a salt it's usually smaller, and in an alloy it also counts how the atoms share the space.", "Our own script averages the atoms' charges, and gives any maximum of the density on a bond between two like atoms of a non-metal or metalloid to those atoms.", "Electrons between the atoms, as in an electride, count as an atom's unless the density has a maximum there.", "The values leave out spin–orbit coupling."], "values": {"mean_charges_e": {"Ba": 1.14, "Ir": -5.01, "Al": 1.29}, "charges_of_unlike_sites_e": {"Al1": 1.21, "Al2": 1.33}, "mean_basin_volumes_Å3": {"Ba": 26.9, "Ir": 46.6, "Al": 12.5}}, "structure": {"cell": {"a": 6.353, "b": 9.743, "c": 7.187}, "sites": [["Ba", "4e", 0, 0.25, 0.4029], ["Ir", "4a", 0, 0, 0], ["Al", "4e", 0, 0.25, 0.9157], ["Al", "8g", 0.25, 0.5525, 0.25]], "relaxed_in": "r²SCAN", "starting_structure": "a calculated one from the Open Quantum Materials Database"}, "ground_state": {"method": "r²SCAN", "program": "our DFT code", "energy_above_hull_meV_per_atom": 6, "magnetic_order": "none"}, "run_times": {"this_property": ["Our DFT code, r²SCAN single point with Bader charges (10 atoms, 384 k-points): 34 s on 4 vCPUs (AMD EPYC)."]}}